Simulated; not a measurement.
{"formula": "Y3Mg2Au4", "space_group": "Amm2", "property": "relaxed structure and formation energy", "method": {"name": "r²SCAN", "program": "our DFT code", "known_error": "On alloys and other crystals with few anions or none in our tests, it missed measured formation enthalpies by 0.05 eV per atom and volumes by 1.5% on average. Its competing phases and elements may have used any of our builds. Put on one zero, their energies agreed within 0.13 meV per atom in nine of ten, but about one magnetic run in fifty ended in another state."}, "notes": ["A learned potential took the relaxation's first steps, and DFT finished it. No distortion of lower symmetry was looked for, except any that an order of spins or orbitals brings, so the crystal may be unstable against one.", "The values with spin–orbit coupling rest on a further run, with no atom moved. All the others leave it out. In our tests on six compounds, our DFT code and VASP differed by 0.01 eV per atom on average in the coupling's effect on the formation energy.", "The hull is built from a list of measured and predicted phases of these elements, in the same method. Most of those were relaxed by a learned potential and then loosely by DFT, which in a few left the potential's cell as it was.", "In our tests the cohesive energies of 22 transition metals missed by 0.4 eV per atom on average, and a compound carries its elements' errors in proportion.", "The states at the Fermi level are averaged over about 0.1 eV.", "A label such as Y1 counts that element's sites, in the structure's order.", "The formation energy is relative to hcp Y (ferromagnetic in r²SCAN, unlike the real metal; the moments lower that metal by about 40 meV per Y atom), hcp Mg and fcc Au.", "Our list of phases has no other structure of this formula, so none was compared."], "values": {"formation_energy_eV_per_atom": -0.817, "energy_above_hull_meV_per_atom": 6, "cohesive_energy_eV_per_atom": 4.09, "band_gap_eV": 0.0, "states_at_fermi_level_per_eV_per_atom": 0.65, "unenhanced_sommerfeld_coefficient_mJ_per_K2_per_mol_of_atoms": 1.53, "density_g_per_cm3": 9.22, "volume_Å3_per_atom": 22.07, "magnetic_order": "none", "formation_energy_with_spin_orbit_eV_per_atom": -0.848, "band_gap_with_spin_orbit_eV": 0.0, "states_at_fermi_level_with_spin_orbit_per_eV_per_atom": 0.65, "dimensions_of_bonding": 3, "is_polar": true, "nearest_neighbours_Å": {"Mg–Au": 2.69, "Au–Au": 2.97, "Y–Au": 3.05}, "neighbours": {"Y1": "7 Au (6 at 3.06 and 1 at 3.15 Å), 4 Mg at 3.46 Å and 2 Y at 3.70 Å", "Y2": "7 Au at 3.05 to 3.17 Å, 4 Mg at 3.38 Å and 1 Y at 3.70 Å", "Mg": "5 Au (4 at 2.69 to 2.83 and 1 at 3.46 Å), 1 Mg at 3.28 Å and 6 Y (4 at 3.38 and 2 at 3.46 Å)", "Au1": "4 Mg at 2.69 Å, 2 Au at 2.97 Å and 3 Y (2 at 3.05 and 1 at 3.15 Å)", "Au2": "4 Au (2 at 2.97 and 2 at 3.01 Å), 6 Y (2 at 3.06 and 4 at 3.17 Å) and 2 Mg at 3.46 Å", "Au3": "2 Mg at 2.82 and 2.83 Å, 1 Au at 3.01 Å and 6 Y (4 at 3.06 and 2 at 3.07 Å)"}, "lowest_mixture_of_other_formulas": [{"formula": "YMgAu2", "space_group": "P6_3/mmc", "share_of_atoms": 0.444, "formation_energy_eV_per_atom": -0.819, "structure_is_from": "OQMD"}, {"formula": "YMgAu", "space_group": "P-62m", "share_of_atoms": 0.333, "formation_energy_eV_per_atom": -0.738, "structure_is_from": "the Materials Project"}, {"formula": "YAu", "space_group": "Cmcm", "share_of_atoms": 0.222, "formation_energy_eV_per_atom": -0.957, "structure_is_from": "the Materials Project"}], "energy_above_that_mixture_meV_per_atom": 6}, "structure": {"cell": {"a": 3.927, "b": 13.1, "c": 7.723}, "sites": [["Y", "2a", 0, 0, 0], ["Y", "4d", 0, 0.1872, 0.3586], ["Mg", "4e", 0.5, 0.1252, 0.6992], ["Au", "2a", 0, 0, 0.5926], ["Au", "2b", 0.5, 0, 0.3046], ["Au", "4e", 0.5, 0.1763, 0.0542]], "relaxed_in": "r²SCAN", "before_relaxation": {"source": "a guess, made by putting other elements into another crystal's structure, and relaxing or resizing it with learned potentials", "space_group": "Amm2", "cell": {"a": 3.85, "b": 13.225, "c": 7.839}, "sites": [["Y", "2a", 0, 0, 0], ["Y", "4d", 0, 0.1883, 0.3602], ["Mg", "4e", 0.5, 0.1255, 0.7037], ["Au", "2a", 0, 0, 0.5884], ["Au", "2b", 0.5, 0, 0.3017], ["Au", "4e", 0.5, 0.1767, 0.0575]]}}, "notes_on_the_results": {"notes": ["The relaxed crystal is itself among the listed phases, one built by analogy with a form of Y₃Au₄Zn₂.", "No lower state came from starting with parallel or opposed spins."]}, "run_times": {"relaxation_and_ground_state": ["The learned potential PET-MAD, first guess at the structure, which DFT may not use (9 atoms): 8 s on 4 vCPUs (Intel Xeon).", "Our DFT code, r²SCAN single point, 9 runs (9 atoms): from 14 s (168 k-points, light settings) to 33 s (480 k-points) on 4 vCPUs (AMD EPYC), summing to 3.3 min.", "Our DFT code, r²SCAN single point, 5 runs (spin-polarised, light settings): from 13 s (9 atoms, 168 k-points) to 22 s (18 atoms, 84 k-points) on 16 vCPUs (AMD EPYC), summing to 90 s.", "Our DFT code, r²SCAN relaxation (9 atoms, 180 k-points, 5 steps): 15 s on 16 vCPUs (AMD EPYC).", "Our DFT code, r²SCAN single point with band energies (9 atoms, 210 k-points, bands at 205 k-points): 19 s on 16 vCPUs (AMD EPYC).", "Our DFT code, r²SCAN single point with density of states (9 atoms, 96 k-points, 768-point k-mesh for the density of states): 13 s on 16 vCPUs (AMD EPYC).", "Our DFT code, r²SCAN+SOC single point with density of states (9 atoms, 96 k-points, 768-point k-mesh for the density of states): 32 s on 16 vCPUs (AMD EPYC).", "Together these used 59 vCPU-minutes."]}}